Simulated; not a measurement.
{"formula": "V(CO3)2", "space_group": "P-1", "property": "magnetic ground state among collinear orders", "method": {"name": "r²SCAN+U+rVV10 (U = 1 eV on V)", "program": "dft", "known_error": "On oxides and halides with a U in our tests, it told rightly whether a magnet has a net moment or is an antiferromagnet in 158 of 184, missed measured ordered moments by 0.3 μB on average, and gave an order to 10 of 11 that really have none. Its competing phases and elements may have used any of our builds. Put on one zero, their energies agreed within 0.13 meV per atom in nine of ten, but about one magnetic run in fifty ended in another state."}, "notes": ["The moments are spins alone, and a site's is that within a sphere whose radius is about 0.4 of its atom's shortest bond.", "A U can give moments to a compound with one d electron that really has none, as it does the metal SrVO₃, and VO₂, whose ions really pair.", "With a U, an order of the d orbitals can distort a crystal far more than it really does."], "caution": "Some of these results are doubtful; see the notes after them.", "structure": {"cell": {"a": 4.624, "b": 4.646, "c": 4.807, "alpha": 89.81, "beta": 89.73, "gamma": 61.4}, "sites": [["V", "1a", 0, 0, 0], ["C", "2i", 0.3282, 0.3448, 0.2269], ["O", "2i", 0.0784, 0.6317, 0.2357], ["O", "2i", 0.2758, 0.0936, 0.2209], ["O", "2i", 0.3812, 0.6981, 0.7712]], "relaxed_in": "r²SCAN+U+rVV10 (U = 1 eV on V)", "starting_structure": "a calculated one from the Materials Project"}, "values": {"magnetic_order": "antiferromagnetic", "kind_of_order_is_decided_in_this_method": true, "net_moment_μB_per_formula_unit": 0.0, "site_moments_μB": {"V": [0.82, -0.82]}, "list_of_orders": [{"order": "the ground state's order (spins opposed in none of the V–V pairs at 4.62 Å, all at 4.65 Å and none at 4.81 Å)", "energy_meV_per_magnetic_atom": -1.3}, {"order": "spins opposed in none of the V–V pairs at 4.62 Å, all at 4.65 Å and all at 4.81 Å", "energy_meV_per_magnetic_atom": -1.1}, {"order": "parallel spins", "energy_meV_per_magnetic_atom": 0}, {"order": "spins opposed in none of the V–V pairs at 4.62 Å, none at 4.65 Å and all at 4.81 Å", "energy_meV_per_magnetic_atom": 0.3}, {"order": "spins opposed in all of the V–V pairs at 4.62 Å, none at 4.65 Å and none at 4.81 Å", "energy_meV_per_magnetic_atom": 1.0}]}, "ground_state": {"method": "r²SCAN+U+rVV10", "program": "dft", "energy_above_hull_meV_per_atom": 68}, "notes_on_the_results": {"notes": ["By their coarse meshes of k-points, the list's energies can be several meV off.", "The crystal's relaxation began in space group R-3 with 9 atoms in the primitive cell, and didn't keep that symmetry.", "Another structure of this formula, one from the Materials Project in space group P2_1/c, lies 22 meV per atom below the crystal.", "Spins are parallel out to 4.62 Å, and opposed in all of the V–V pairs at 4.65 Å and in all at 4.73 Å. The spins form alternating (010) layers, 4.1 Å apart.", "This is the lowest state found from 17 collinear starts. The list's distances and energies, per V, are from rougher runs with fewer k-points, on one structure close to the final one. With the two compared states relaxed and with the full k-points, this state lies 1.2 meV per V below parallel spins. The list leaves out further states, from +2.3 up.", "Parallel spins gain 196 meV per V by a distortion that changes the crystal's symmetry, to which an opposed order led, and the comparison allows for that.", "The electrons with a U may settle in several states, and this is the lowest that a search found in this cell. The orbitals with a U have less symmetry than the starting structure, and the atoms were free to follow."]}}